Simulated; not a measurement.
{"material": "amorphous SiO₂/largely crystalline HfO₂ with an oxide layer of 50% La and 50% Sm", "family": "dipole layers between amorphous silica and largely crystalline hafnia", "design": {"dopant": "La", "codopant": "Sm", "share": 50}, "added_cations_1e14_per_cm2": {"La": 3.63, "Sm": 3.63}, "method": "Learned potentials made this structure. NEP89 quenched the two films, and PET-MAD relaxed them, and then, with every mass set to 25 u, melted the middle of the stack at 5000 K, held it at 3200 K for 4.5 ps, cooled it to 1400 K in 9 ps and then to 100 K, and relaxed it. r²SCAN in our DFT code at 500 eV (PAW, Γ point, dipole correction) then relaxed it for up to 12 steps, towards 0.12 eV/Å. Atoms tagged 0 stayed where the potentials put them, and those tagged 2 moved as one body. The undoped stacks' and crystalline oxides' values were calculated beforehand in our DFT code, with the same PAW files. A threshold shift is the vacuum step of a blank, which is the same stack with a layer of HfO₂, less this stack's. The learned potential is poor for open 4f shells, so it melted Y in place of Sm, and only the DFT relaxation tells the two apart. There Sm is trivalent, with its 4f electrons held in the core, so their levels are left out of the gap.", "check_against_measurements": "This method missed its check: for six elements, differences between mean shifts were 0.32 V off, where 0.25 was allowed and predicting no change gives 0.44. That supports a large change's direction, and not its size. The other quantities are unchecked. No measured shift was compared for Sm.", "limits": "There is no silicon channel, gate metal or fixed charge, and the layer was put at the interface by hand. The potentials have no explicit long-range electrostatics. PET-MAD's energies favour large dipoles more than r²SCAN's do, so it probably exaggerates differences between layers. The slab's free faces can set its gap. The melt's height is fixed by an assumed volume for each oxide, which the added thickness mostly repeats.", "note": "This is one small glass. Its step scatters from glass to glass by 0.6 to 1.2 V, depending on the layer, so only the mean of many is a prediction. A state's shares are as our DFT code divides it among the atoms, and another division would give other shares.", "caution": "Some of these results are doubtful; see the notes after them.", "zero_of_the_shifts": "The blank only adds HfO₂ to HfO₂, which should shift nothing, yet its vacuum step lies 0.26 ± 0.05 V from that of the stack with no layer, for an unknown cause. So the zero of these shifts is unsure by about that much, and those from the blank were mostly more negative than the measured ones.", "threshold_shift_of_all_cells_V": {"mean": -0.546, "standard_error": 0.072, "cells": 128, "mean_from_the_stack_with_no_layer": -0.282}, "r2SCAN": {"vacuum_step_hafnia_less_silica_eV": -0.624, "slab_gap_eV": 4.281, "highest_filled_state_shares": {"Si": 0.0, "O": 0.96, "Hf": 0.04, "La": 0.0, "Sm": 0.0}, "lowest_empty_state_shares": {"Si": 0.06, "O": 0.52, "Hf": 0.06, "La": 0.29, "Sm": 0.08}, "threshold_shift_V": -1.518, "largest_force_left_eV_per_angstrom": 1.127, "dopants": {"La": {"effective_coordination_number": 4.96, "oxygen_bond_angstrom": 2.395, "share_of_its_oxygens_on_Si": 0.7, "share_of_its_oxygens_on_Hf": 0.45}, "Sm": {"effective_coordination_number": 6.15, "oxygen_bond_angstrom": 2.34, "share_of_its_oxygens_on_Si": 0.52, "share_of_its_oxygens_on_Hf": 0.61}}, "Si_O_Si_bridges": 37, "oxygens_on_one_Si": 21, "O_O_bonds": 0}, "structure_from_the_learned_potentials": {"cell_angstrom": [10.5, 10.5, 30.0], "elements": "Si Si O O O Si O Si Si O O Si O O Si O O O O O O Si O O Si Si Si Si O O O Si O O O O Si O Si O O O O O Si O O O Si O O Si O Si O O Si O O O Si O Si O O O O O Si O Si O Hf O Hf O O O O O O O O O Hf Hf Hf Hf O O O O O O O Hf Hf Hf O O O O O Hf Hf O O O O Hf O Hf O O O Hf O Hf Hf O Hf O O Hf O O O O Hf Hf Hf O Hf O O O O O Hf O Hf O O O La O O La O O O La O Sm O O O O Sm O O La Sm Sm", "tags": "11010011101110000100101101000010011000100000001101111100010111110011101111111111112121212122211211222122222122221212212212121221212111212111122211111111111111111111", "positions_angstrom": [[10.32, 5.638, 13.458], [5.782, 7.56, 9.79], [6.332, 1.3, 5.439], [2.596, 6.96, 12.781], [5.314, 8.679, 8.646], [4.929, 1.329, 6.293], [4.848, 0.131, 12.669], [8.352, 3.026, 10.554], [0.306, 2.185, 17.08], [9.841, 3.925, 7.166], [7.432, 3.457, 11.825], [4.684, 9.737, 14.039], [3.713, 4.732, 12.385], [1.359, 10.039, 5.686], [8.41, 9.022, 7.633], [3.289, 8.158, 5.866], [5.456, 6.79, 6.662], [9.788, 3.311, 11.308], [3.045, 9.826, 7.879], [9.927, 9.384, 7.204], [4.506, 6.566, 10.261], [8.284, 3.799, 7.628], [4.949, 2.23, 11.315], [9.318, 8.838, 17.095], [10.483, 0.13, 6.331], [9.833, 9.826, 15.896], [7.74, 1.018, 6.213], [6.879, 6.454, 7.357], [4.402, 2.863, 6.373], [0.426, 1.409, 7.201], [1.864, 2.32, 11.584], [3.821, 6.833, 6.645], [3.861, 0.31, 5.602], [3.155, 9.274, 14.083], [6.635, 3.768, 14.346], [8.003, 7.577, 7.028], [0.567, 2.962, 7.592], [3.082, 6.84, 8.123], [0.72, 2.937, 10.774], [7.867, 2.301, 7.2], [8.279, 9.181, 9.225], [9.19, 0.723, 5.46], [6.716, 6.516, 8.976], [3.444, 5.372, 6.018], [4.472, 10.071, 8.652], [1.948, 3.514, 7.018], [4.932, 0.318, 15.225], [4.036, 10.493, 10.146], [2.856, 9.693, 6.248], [9.942, 0.864, 16.547], [8.496, 1.496, 9.996], [3.419, 5.795, 9.312], [6.254, 8.001, 11.242], [5.466, 4.331, 15.385], [8.104, 3.951, 9.22], [0.556, 2.949, 9.21], [3.469, 4.04, 6.968], [0.539, 6.132, 14.857], [7.447, 10.14, 6.995], [9.861, 6.974, 12.731], [7.568, 4.43, 13.162], [0.61, 2.349, 18.788], [2.358, 5.539, 12.034], [1.003, 4.84, 12.595], [3.98, 4.497, 8.473], [5.157, 0.792, 7.826], [2.207, 5.487, 10.372], [6.503, 0.12, 10.541], [5.13, 0.665, 11.146], [7.414, 4.981, 6.932], [8.091, 10.426, 10.338], [9.101, 4.582, 13.738], [5.726, 3.607, 18.706], [9.465, 7.815, 20.889], [7.57, 1.28, 20.412], [8.439, 5.484, 18.5], [7.661, 2.844, 19.052], [0.454, 7.598, 18.82], [9.286, 0.056, 20.693], [8.836, 9.962, 11.648], [4.942, 5.786, 14.844], [9.452, 2.544, 20.862], [2.381, 9.515, 24.552], [9.449, 5.225, 20.76], [2.379, 2.831, 23.027], [2.361, 3.888, 19.337], [5.878, 8.08, 23.033], [9.342, 9.118, 19.221], [4.129, 6.677, 22.547], [9.862, 3.505, 17.037], [9.38, 9.511, 24.557], [7.629, 9.199, 22.74], [2.378, 1.455, 24.499], [0.547, 10.22, 18.895], [3.856, 2.517, 18.837], [4.131, 0.166, 24.124], [5.889, 9.045, 19.203], [9.421, 3.826, 19.193], [2.379, 6.705, 24.502], [0.629, 9.198, 22.737], [0.632, 6.678, 22.546], [7.608, 10.441, 18.785], [0.629, 3.948, 22.734], [5.879, 2.832, 23.027], [7.63, 0.164, 24.125], [2.377, 4.264, 24.553], [7.628, 6.679, 22.546], [5.851, 0.036, 20.635], [4.128, 1.428, 22.543], [7.63, 5.415, 24.126], [0.632, 1.427, 22.541], [9.38, 2.831, 23.027], [2.774, 7.416, 16.315], [5.881, 4.26, 24.556], [5.839, 7.742, 20.914], [4.129, 5.415, 24.128], [7.631, 1.427, 22.542], [7.744, 6.39, 20.382], [0.63, 5.414, 24.125], [9.38, 6.702, 24.5], [0.608, 1.054, 20.462], [4.13, 3.949, 22.739], [2.366, 7.745, 20.853], [9.38, 8.081, 23.031], [6.061, 5.269, 20.107], [4.132, 9.201, 22.736], [9.379, 1.451, 24.495], [3.954, 5.016, 18.734], [2.38, 8.081, 23.03], [4.108, 1.131, 20.409], [0.63, 0.166, 24.123], [2.43, 5.254, 20.773], [4.242, 6.34, 20.425], [8.595, 9.888, 14.847], [5.879, 9.509, 24.561], [1.782, 2.127, 16.475], [9.38, 4.262, 24.554], [2.293, 2.576, 20.882], [1.924, 7.824, 14.639], [4.135, 10.385, 18.645], [0.659, 6.42, 20.49], [5.88, 1.449, 24.494], [7.63, 3.949, 22.737], [5.877, 6.7, 24.502], [7.041, 0.247, 16.484], [7.032, 5.898, 12.819], [5.751, 2.567, 20.739], [10.038, 6.282, 17.075], [2.4, 0.051, 20.669], [7.622, 7.904, 19.098], [5.94, 8.774, 17.148], [3.679, 2.53, 13.094], [5.925, 4.748, 16.911], [2.357, 9.002, 19.067], [5.686, 8.472, 14.003], [4.284, 3.22, 15.337], [0.628, 9.182, 15.22], [5.875, 2.049, 17.361], [5.021, 6.67, 12.749], [0.733, 5.014, 18.822], [4.273, 7.668, 18.904], [8.081, 8.363, 12.96], [3.852, 1.474, 16.813], [4.824, 6.906, 16.832]]}, "structure_after_r2SCAN": {"cell_angstrom": [10.5, 10.5, 30.0], "elements": "Si Si O O O Si O Si Si O O Si O O Si O O O O O O Si O O Si Si Si Si O O O Si O O O O Si O Si O O O O O Si O O O Si O O Si O Si O O Si O O O Si O Si O O O O O Si O Si O Hf O Hf O O O O O O O O O Hf Hf Hf Hf O O O O O O O Hf Hf Hf O O O O O Hf Hf O O O O Hf O Hf O O O Hf O Hf Hf O Hf O O Hf O O O O Hf Hf Hf O Hf O O O O O Hf O Hf O O O La O O La O O O La O Sm O O O O Sm O O La Sm Sm", "tags": "11010011101110000100101101000010011000100000001101111100010111110011101111111111112121212122211211222122222122221212212212121221212111212111122211111111111111111111", "positions_angstrom": [[10.336, 5.255, 13.283], [5.753, 7.519, 9.789], [6.332, 1.3, 5.439], [2.414, 6.638, 12.758], [5.314, 8.679, 8.646], [4.929, 1.329, 6.293], [4.421, -0.572, 12.66], [8.219, 2.913, 10.484], [0.387, 1.762, 17.037], [9.841, 3.925, 7.166], [7.32, 3.434, 11.713], [4.873, 9.223, 14.059], [3.67, 4.492, 12.23], [1.359, 10.039, 5.686], [8.41, 9.022, 7.633], [3.289, 8.158, 5.866], [5.456, 6.79, 6.662], [9.651, 2.883, 11.275], [3.045, 9.826, 7.879], [9.927, 9.384, 7.204], [4.46, 6.552, 10.25], [8.284, 3.799, 7.628], [5.07, 1.847, 11.872], [9.462, 8.359, 16.951], [10.483, 0.13, 6.331], [10.043, 9.41, 15.831], [7.74, 1.018, 6.213], [6.879, 6.454, 7.357], [4.402, 2.863, 6.373], [0.426, 1.409, 7.201], [1.779, 1.972, 11.446], [3.821, 6.833, 6.645], [3.861, 0.31, 5.602], [3.772, 8.069, 14.326], [6.77, 3.402, 14.334], [8.003, 7.577, 7.028], [0.567, 2.962, 7.592], [3.082, 6.84, 8.123], [0.637, 2.748, 10.777], [7.867, 2.301, 7.2], [8.279, 9.181, 9.225], [9.19, 0.723, 5.46], [6.716, 6.516, 8.976], [3.444, 5.372, 6.018], [4.472, 10.071, 8.652], [1.948, 3.514, 7.018], [4.944, -0.143, 15.177], [4.152, 10.512, 10.146], [2.856, 9.693, 6.248], [10.102, 0.42, 16.509], [8.129, 1.421, 9.84], [3.397, 5.783, 9.29], [6.306, 7.801, 11.244], [5.539, 3.833, 15.318], [8.104, 3.951, 9.22], [0.556, 2.949, 9.21], [3.469, 4.04, 6.968], [0.574, 5.679, 14.7], [7.447, 10.14, 6.995], [9.921, 6.583, 12.545], [7.564, 4.209, 13.144], [0.669, 1.788, 18.736], [2.32, 5.296, 11.89], [0.983, 4.419, 12.333], [3.98, 4.497, 8.473], [5.157, 0.792, 7.826], [2.152, 5.439, 10.263], [6.622, -0.183, 11.079], [5.138, 0.316, 11.426], [7.414, 4.981, 6.932], [8.12, 10.373, 10.394], [9.145, 4.21, 13.612], [5.843, 3.0, 18.643], [9.483, 7.192, 20.852], [7.612, 0.64, 20.379], [8.468, 4.875, 18.498], [7.721, 2.234, 19.051], [0.382, 6.979, 18.786], [9.317, -0.586, 20.647], [9.155, 9.982, 11.513], [4.935, 5.269, 14.793], [9.514, 1.901, 20.83], [2.424, 8.847, 24.52], [9.468, 4.597, 20.762], [2.422, 2.163, 22.994], [2.424, 3.31, 19.322], [5.921, 7.412, 23.0], [9.366, 8.521, 19.146], [4.172, 6.008, 22.514], [9.903, 3.051, 17.023], [9.423, 8.843, 24.525], [7.672, 8.53, 22.707], [2.421, 0.787, 24.467], [0.548, 9.663, 18.829], [3.98, 1.99, 18.864], [4.174, -0.502, 24.092], [5.946, 8.446, 19.166], [9.466, 3.23, 19.219], [2.422, 6.037, 24.47], [0.672, 8.53, 22.704], [0.675, 6.01, 22.513], [7.639, 9.844, 18.699], [0.672, 3.28, 22.702], [5.922, 2.164, 22.994], [7.673, -0.504, 24.093], [2.42, 3.595, 24.521], [7.67, 6.01, 22.514], [5.9, -0.6, 20.607], [4.171, 0.759, 22.51], [7.673, 4.747, 24.093], [0.675, 0.758, 22.509], [9.422, 2.163, 22.994], [2.5, 6.784, 16.519], [5.924, 3.592, 24.523], [5.932, 7.101, 20.88], [4.172, 4.747, 24.095], [7.674, 0.759, 22.51], [7.774, 5.8, 20.34], [0.673, 4.746, 24.092], [9.423, 6.034, 24.467], [0.653, 0.438, 20.418], [4.173, 3.281, 22.706], [2.372, 7.094, 20.8], [9.422, 7.413, 22.998], [6.086, 4.651, 20.06], [4.175, 8.533, 22.703], [9.422, 0.783, 24.463], [3.947, 4.514, 18.651], [2.423, 7.413, 22.997], [4.154, 0.515, 20.38], [0.673, -0.502, 24.09], [2.491, 4.61, 20.783], [4.286, 5.718, 20.413], [8.878, 9.484, 14.716], [5.922, 8.841, 24.528], [1.848, 1.878, 16.408], [9.423, 3.593, 24.521], [2.34, 1.938, 20.833], [1.954, 7.277, 14.731], [4.203, 9.827, 18.603], [0.678, 5.813, 20.468], [5.923, 0.781, 24.462], [7.673, 3.281, 22.704], [5.92, 6.032, 24.469], [7.103, -0.496, 16.34], [7.082, 5.73, 13.015], [5.829, 1.918, 20.727], [10.089, 5.6, 17.037], [2.44, -0.571, 20.602], [7.666, 7.302, 19.01], [5.916, 8.164, 17.096], [3.361, 2.344, 13.14], [5.951, 4.182, 16.87], [2.359, 8.356, 18.934], [6.25, 8.395, 13.954], [4.367, 2.723, 15.247], [0.952, 8.911, 15.184], [5.991, 1.463, 17.303], [5.019, 6.521, 12.818], [0.778, 4.425, 18.841], [4.338, 7.118, 18.959], [8.318, 8.207, 12.694], [3.889, 0.945, 16.815], [4.704, 6.251, 16.882]]}, "notes_on_the_results": {"known_limit": "Where our DFT code holds a lanthanide's 4f shell in the core, it uses pslibrary's PAW files with an added f projector. That projector was set by agreement with VASP, so a repeat in VASP isn't wholly independent. "}, "run_times": ["melt and quench of 2 cells with the learned potential PET-MAD, 64 runs (164 atoms): 2,513 to 6,662 s each on 4 vCPUs (AMD EPYC, Intel Xeon).", "r²SCAN relaxation in our DFT code, 128 runs (164 atoms): 166 to 1,082 s each on 16 vCPUs (AMD EPYC, Intel Xeon).", "HSE06 single point in our DFT code, 4 runs (164 atoms): 564 to 1,004 s each on 16 vCPUs (AMD EPYC, Intel Xeon)."]}